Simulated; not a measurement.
{"material": "amorphous Ge₃₁Te₄₈Se₂₁", "nominal_atomic_percent": {"Ge": 31.0, "Se": 21.0, "Te": 48.0}, "how_its_cells_were_made": "A learned potential (a NEP) cooled 6 melts of about 100 atoms (starting temperature 1200 K) at 0.7 K/ps, under 0.3 GPa, and another, PET-MAD, annealed them. VASP, in r²SCAN+rVV10 without spin, then relaxed each glass's atoms and volume at 0 K. The melts were cooled under a load, which was chosen to bring six trial glasses near their measured densities. So fast a quench leaves more disorder than a real glass has, and the composition may really crystallise or unmix.", "cell": "Number 5 of 6. One cell's values scatter about the glass's.", "atoms_in_the_cell": {"Ge": 31, "Se": 21, "Te": 48}, "structure": {"method": "A learned potential's quench, last relaxed in r²SCAN+rVV10 by our DFT code.", "cubic_cell_side_angstrom": 15.076, "positions_angstrom": {"Ge": [[3.89, 9.83, 13.89], [10.25, 3.89, 10.88], [5.22, 3.38, 6.12], [1.86, 7.64, 2.92], [4.41, 5.24, 10.54], [8.12, 1.98, 13.58], [1.35, 0.76, 13.7], [10.03, 7.39, 5.19], [0.91, 3.47, 11.74], [9.64, 5.24, 14.38], [14.31, 13.54, 8.67], [8.06, 1.48, 4.33], [10.87, 6.47, 8.13], [5.39, 0.59, 11.35], [6.38, 12.65, 13.01], [1.83, 7.0, 12.97], [8.92, 4.5, 4.34], [13.37, 14.48, 13.82], [11.02, 8.58, 14.4], [8.38, 11.17, 0.01], [3.52, 1.94, 9.17], [0.28, 6.48, 4.41], [10.23, 13.02, 6.92], [4.74, 8.89, 11.74], [2.06, 11.59, 4.2], [14.25, 13.7, 2.69], [7.22, 13.48, 5.94], [12.41, 13.48, 5.81], [12.06, 6.51, 2.07], [2.96, 6.58, 6.33], [4.53, 11.25, 6.11]], "Se": [[1.14, 13.77, 4.02], [12.32, 12.62, 3.6], [8.98, 7.47, 14.89], [7.56, 4.31, 13.81], [4.42, 11.76, 3.78], [7.46, 13.39, 14.99], [7.6, 3.01, 6.28], [8.71, 14.86, 7.18], [11.09, 5.37, 5.98], [6.95, 13.92, 11.04], [2.6, 2.89, 13.26], [1.62, 4.79, 5.47], [7.93, 6.74, 4.36], [3.19, 0.03, 10.58], [13.86, 11.99, 6.94], [13.0, 7.47, 0.11], [5.42, 13.02, 7.42], [5.79, 2.42, 9.87], [11.35, 4.75, 12.82], [0.11, 0.41, 7.65], [2.21, 11.07, 6.52]], "Te": [[9.59, 1.3, 0.59], [14.51, 10.05, 10.26], [3.84, 12.43, 13.57], [14.28, 8.27, 5.94], [5.99, 9.11, 6.52], [10.77, 14.22, 14.38], [12.31, 3.38, 9.35], [5.05, 10.84, 10.06], [10.53, 12.07, 9.33], [7.23, 10.16, 2.09], [13.02, 0.92, 6.13], [5.32, 8.61, 0.77], [5.62, 1.17, 13.87], [11.2, 8.74, 11.82], [14.54, 1.29, 11.77], [0.93, 12.33, 10.27], [7.06, 3.32, 2.53], [10.23, 8.89, 7.31], [14.77, 5.58, 12.71], [1.8, 5.7, 1.15], [13.88, 1.22, 2.71], [11.47, 8.63, 3.43], [9.1, 1.57, 11.17], [1.3, 9.37, 13.86], [3.87, 6.12, 14.39], [7.59, 10.39, 12.71], [1.78, 3.89, 9.3], [7.32, 9.79, 8.87], [1.19, 7.8, 7.87], [14.64, 12.72, 0.35], [10.67, 4.33, 1.52], [12.8, 10.93, 12.33], [5.07, 5.63, 7.66], [6.3, 6.87, 11.87], [3.56, 1.47, 6.62], [13.09, 5.99, 9.38], [8.86, 11.57, 5.22], [11.02, 11.09, 0.18], [8.88, 5.77, 9.67], [14.08, 1.72, 15.02], [1.02, 10.05, 2.34], [2.77, 7.5, 10.59], [13.81, 4.89, 3.11], [12.07, 14.26, 9.87], [4.56, 3.77, 3.63], [4.07, 7.79, 4.29], [10.65, 1.33, 3.88], [6.26, 14.74, 3.9]]}}, "density": {"method": "The volume that VASP's r²SCAN+rVV10 gave after the learned potential's quench.", "known_error": "It was about 4% under the measured density in 32 chalcogenide glasses and films.", "g_per_cm3": 4.86}, "thermal_conductivity": {"method": "Calculated by the harmonic theory of Allen and Feldman, in r²SCAN+rVV10 without spin, by our plane-wave PAW DFT code. That relaxed the cell's atoms again at its volume, to 0.003 eV/Å, and found its force constants by perturbation theory, at 300 eV and Γ. They were interpolated to 4×4×4 wavevectors, with the long-ranged forces of the Born charges. A mode's diffusivity sums its couplings to the others by the heat flux, and we gave that sum's delta function a Gaussian's standard deviation of 0.32 meV, which is four spacings of the lower half of the modes. The modes have Bose–Einstein statistics, and the structure is frozen at every temperature. Anharmonicity, the long free paths of sound waves, any electrons' heat and a film's interfaces are left out.", "known_error": "It usually reads low, and it failed its check on changes. For about 35 chalcogenide glasses and films at room temperature, it gave a median of about 0.75 of the measured value, and 0.6 to 1.15 for eight in ten. Most bulk selenides read about 0.7, as did Ge₂Sb₂Te₅, the best-measured film, while one laboratory's films and two Te-rich glasses mostly read high. It followed the changes among bulk Ge–Ga–Se glasses, but among like tellurides it did worse than assuming none. Other temperatures are unchecked, and many such glasses soften or crystallise below 600 K.", "at_300_k_w_per_m_k": 0.116, "along_x_y_and_z_at_300_k_w_per_m_k": [0.11, 0.118, 0.118], "by_temperature_w_per_m_k": {"100 K": 0.108, "150 K": 0.112, "200 K": 0.114, "250 K": 0.115, "300 K": 0.116, "400 K": 0.116, "500 K": 0.116, "600 K": 0.117}}, "dielectric_response": {"method": "Perturbation theory in r²SCAN+rVV10 by our DFT code, on one shifted k-point, with the ions' part from the harmonic modes at Γ. One soft mode can dominate that part in a cell.", "known_error": "These weren't checked against measurements, and defect levels in a quenched cell's gap can inflate them. In 99 chalcogenide cells the electronic constant was a median 6% above that of a method in VASP, and the static one 9%. In this cell, the program warned that the k-points may be too few for this response.", "electronic_dielectric_constant": 10.9, "static_dielectric_constant": 17.6, "mean_born_charges_e": {"Ge": 2.14, "Se": -1.62, "Te": -0.67}}, "run_times": ["r²SCAN+rVV10 relaxation, perturbation theory with a field and Allen–Feldman sums in our DFT code (100 atoms): 2,929 s on 16 vCPUs (AMD EPYC)."]}